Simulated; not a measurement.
{"formula": "YAu8", "space_group": "I4/mmm", "property": "electric field gradients and quadrupole couplings", "method": {"name": "r²SCAN", "program": "dft", "known_error": "These runs use's own PAW data, which differ from the ground state's."}, "notes": ["The gradients are for atoms at rest. Vzz is the tensor's principal value of largest size. A coupling is the size of eQVzz/h, for the isotope's tabulated quadrupole moment Q (Stone, IAEA, INDC(NDS)-0833, 2021). A site's number counts its element's sites in the structure's order.", "Spin–orbit coupling is left out, which can move the gradients at and beside Au. In our tests it moved some heavy elements' by next to nothing, and Bi's in Bi₂Se₃ by over half."], "caution": "Some of these results are doubtful; see the notes after them.", "values": {"sites": {"Y": {"Vzz_1e21_V_per_m2": -3.48, "asymmetry": 0.0}, "Au1": {"Vzz_1e21_V_per_m2": 7.11, "asymmetry": 0.32, "Vzz_axis": "along c", "isotope": "197Au", "quadrupole_coupling_size_MHz": 94.1, "highest_NQR_line_MHz": 47.8}, "Au2": {"Vzz_1e21_V_per_m2": 14.0, "asymmetry": 0.03, "Vzz_axis": "at right angles to c (along its bonds to Au and Y)", "isotope": "197Au", "quadrupole_coupling_size_MHz": 185, "highest_NQR_line_MHz": 92.4}}}, "structure": {"cell": {"a": 8.741, "c": 4.372}, "sites": [["Y", "2a", 0, 0, 0], ["Au", "8h", 0.3321, 0.3321, 0], ["Au", "8i", 0.3354, 0, 0]], "relaxed_in": "r²SCAN", "starting_structure": "a calculated one from the Alexandria database"}, "ground_state": {"method": "r²SCAN", "program": "dft", "energy_above_hull_meV_per_atom": 62, "magnetic_order": "none"}, "notes_on_the_results": {"notes": ["By Löwdin's projections in the DFT code, Au1's d orbitals hold 9.71 electrons, and dxy + dx²−y² − (dxz + dyz)/2 − dz² is 0.00, with z along the axis of Vzz; Au2's d orbitals hold 9.75 electrons, and dxy + dx²−y² − (dxz + dyz)/2 − dz² is +0.04, with z along the axis of Vzz. These counts move charge from anions to cations, so they compare only between sites with like neighbours, and to about 0.03 electron. A positive imbalance makes Vzz more positive, but uneven p orbitals, which aren't counted, often outweigh it.", "The gradient at Au1 and Au2 is less sure than the known error says. Those of linear gold(I) were 11 to 38% too small, and those of square-planar gold(III) up to 1.9 mm/s off, most of all where the measured one is near zero.", "At Y, a coarser mesh of k-points may change the gradient by up to a quarter, or by 0.04 × 10²¹ V/m² where it is small."]}, "run_times": {"this_property": ["r²SCAN single point with electric field gradients (9 atoms, 2,560 k-points): 54 s on 4 vCPUs (Intel Xeon).", "r²SCAN single point with electric field gradients on a coarser k-mesh as a check (9 atoms, 1,215 k-points): 65 s on 4 vCPUs (Intel Xeon).", "r²SCAN single point (9 atoms, 648 k-points): 33 s on 4 vCPUs (Intel Xeon).", "Together these used 10 vCPU-minutes."]}}